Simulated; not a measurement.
{"formula": "MgPt2In4", "space_group": "R-3m", "property": "optical response and colour of a metal", "method": {"name": "r²SCAN", "program": "dft", "known_error": "In our tests on 21 metals, its reflectance near 633 nm missed the measured one by 4 percentage points in the median, but by 19 to 28 in copper, TiN and AuAl₂, and in an earlier test by 38 in VN."}, "notes": ["The spectrum is that of independent particles, without local fields or spin–orbit coupling. The free electrons' damping isn't calculated, but taken as 0.1 eV. The transitions between bands are smeared by 0.1 eV, and their lifetimes, which would smooth peaks and dips, are left out.", "A reflectance is a flat surface's at normal incidence, and the colour is that of its mirror reflection in daylight. They and ε are means over polarisations. The film is free-standing and has that mean ε, and the sunlight is AM1.5G. The sphere is far smaller than the wavelength, and a value for a range is a mean over photon energy. The dip is the lowest clear local minimum from 390 to 750 nm, and its place is only rough.", "The lowest plasmon is taken as the first energy at which ε₁ rises through zero with an ε₂ under 2, or under 5 if that zero is sharp. The strongest peak of energy loss can lie far higher. Over 8 eV ε₁ often grazes zero, so the plasmon can be many eV wide, and another zero could have counted. Its energy hasn't been tested against measurement."], "structure": {"cell": {"a": 4.493, "c": 27.46}, "sites": [["Mg", "3a", 0, 0, 0], ["Pt", "6c", 0, 0, 0.0972], ["In", "6c", 0, 0, 0.1995], ["In", "6c", 0, 0, 0.3981]], "relaxed_in": "r²SCAN", "starting_structure": "a calculated one from the Alexandria database"}, "values": {"unscreened_plasma_energy_of_free_electrons_eV": 5.8, "least_unscreened_plasma_energy_over_polarisations_eV": 3.79, "polarisation_of_plasmon_and_onset": "across c", "lowest_plasmon_eV": 12.75, "interband_onset_eV": null, "reflectance_percent": {"450 nm": 47, "550 nm": 68, "633 nm": 74, "650 nm": 75}, "permittivity_at_633_nm": {"ε1": -13, "ε2": 11}, "dip_in_reflectance": {"wavelength_nm": 440, "reflectance_percent": 46}, "interband_ε2": {"0.5 eV": 96, "0.75 eV": 63, "1 eV": 38, "1.25 eV": 28, "1.5 eV": 19, "2 eV": 10, "3 eV": 11, "5 eV": 4.9}, "plasmonic_quality_−ε1/ε2_at_633_nm": 1.2, "colour_CIELAB": {"L*": 86, "a*": 0, "b*": 18, "C*": 18}, "sunlight_absorbed_by_an_opaque_piece_percent": 27, "daylight_through_a_10_nm_film_percent": 40, "width_of_hyperbolic_range_eV": 0.0, "absorption_of_a_small_sphere_in_water_um2_per_um3": {"400 to 700 nm": 24, "700 to 1350 nm": 2.8}, "mean_interband_ε2_from_800_to_2500_nm": 46}, "ground_state": {"method": "r²SCAN", "program": "dft", "energy_above_hull_meV_per_atom": 61, "magnetic_order": "none"}, "notes_on_the_results": {"notes": ["The free electrons' plasma energy is 5.80 eV (6.6 across c and 3.8 along c). The plasmon is given for light polarised across c, where the crystal conducts best. With the transitions between bands, the lowest plasmon lies at 12.75 eV, where that polarisation's ε₁ rises through zero and ε₂, with the free electrons' part, is 0.93.", "Up to 8 eV, the mean ε₂ of the transitions between bands has a local peak of 11 at 3.0 eV. For light polarised across c, the ε₂ of the transitions between bands is already over 1 at 0.3 eV, the lowest energy that is looked at, so no onset is given. A clear window, in which it stays under 1 just above the plasmon, is looked for only where the plasmon lies under 5 eV.", "At 633 nm, depending on the polarisation, it reflects 77% across c and 67% along c, a contrast of 10 points.", "Between 0.5 and 5 eV, a small sphere of it in water absorbs with its most prominent peak at 2.56 eV, where its cross-section for each volume is 36 μm² per μm³ and ε is −4.4 + 6.7i for the polarisation that absorbs most. By 5 eV that cross-section has risen further, to 109. The sphere's plasmon needs ε₁ near −3.5 and a small ε₂."]}, "run_times": {"this_property": ["r²SCAN single point with independent-particle optics (7 atoms, 400 k-points, 107 bands, k·p interpolation between the k-points): 64 s on 4 vCPUs (AMD EPYC)."]}}